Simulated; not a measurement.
{"material": "amorphous SiO₂/largely crystalline HfO₂ with an oxide layer of Ho, at 10.9×10¹⁴ cations/cm²", "family": "thinner and thicker dipole layers between amorphous silica and largely crystalline hafnia", "design": {"dopant": "Ho", "codopant": null, "share": 50, "cations": 12}, "added_cations_1e14_per_cm2": {"Ho": 10.88}, "method": "Learned potentials made this structure. NEP89 quenched the two films, and PET-MAD relaxed them, and then, with every mass set to 25 u, melted the middle of the stack at 5000 K, held it at 3200 K for 4.5 ps, cooled it to 1400 K in 9 ps and then to 100 K, and relaxed it. r²SCAN in our DFT code at 500 eV (PAW, Γ point, dipole correction) then relaxed it for up to 12 steps, towards 0.12 eV/Å. Atoms tagged 0 stayed where the potentials put them, and those tagged 2 moved as one body. The undoped stacks' and crystalline oxides' values were calculated beforehand in our DFT code, with the same PAW files. A threshold shift is the vacuum step of a blank, which is the same stack with a layer of HfO₂, less this stack's. The learned potential is poor for open 4f shells, so it melted Y in place of Ho, and only the DFT relaxation tells the two apart. There Ho is trivalent, with its 4f electrons held in the core, so their levels are left out of the gap. The blank's layer has as many cations as this one. What HSE06 adds to the blank is taken from a blank with eight. No cell was tested for whether bonds still join the silica to the hafnia.", "check_against_measurements": "At this dose the method failed its check. With La, Al and Y, mean shifts from the blank were 0.37 V off, where predicting no shift gives 0.29, though the three came out in the measured order. From the stack with no layer, which wasn't the check's zero, they were 0.20 V off. The measured values were interpolated or scaled from other doses, and the other elements and quantities are unchecked at this one. No measured shift was compared for Ho.", "limits": "There is no silicon channel, gate metal or fixed charge, and the layer was put at the interface by hand. The potentials have no explicit long-range electrostatics. PET-MAD's energies favour large dipoles more than r²SCAN's do, so it probably exaggerates differences between layers. The slab's free faces can set its gap. The melt's height is fixed by an assumed volume for each oxide, which the added thickness mostly repeats.", "note": "This is one small glass. Its step scatters from glass to glass by 0.6 to 1.2 V, depending on the layer, so only the mean of many is a prediction. A state's shares are as our DFT code divides it among the atoms, and another division would give other shares.", "caution": "Some of these results are doubtful; see the notes after them.", "zero_of_the_shifts": "The blank only adds HfO₂ to HfO₂, which should shift nothing, yet its vacuum step lies 0.41 ± 0.05 V from that of the stack with no layer, for an unknown cause. So the zero of these shifts is unsure by about that much, and those from the blank were mostly more negative than the measured ones.", "threshold_shift_of_all_cells_V": {"mean": -0.715, "standard_error": 0.075, "cells": 128, "mean_from_the_stack_with_no_layer": -0.305}, "r2SCAN": {"vacuum_step_hafnia_less_silica_eV": -0.893, "slab_gap_eV": 4.389, "highest_filled_state_shares": {"Si": 0.02, "O": 0.95, "Hf": 0.01, "Ho": 0.02}, "lowest_empty_state_shares": {"Si": 0.0, "O": 0.41, "Hf": 0.58, "Ho": 0.01}, "threshold_shift_V": -0.83, "largest_force_left_eV_per_angstrom": 0.103, "dopants": {"Ho": {"effective_coordination_number": 5.67, "oxygen_bond_angstrom": 2.269, "share_of_its_oxygens_on_Si": 0.55, "share_of_its_oxygens_on_Hf": 0.57}}, "Si_O_Si_bridges": 37, "oxygens_on_one_Si": 22, "O_O_bonds": 0}, "structure_from_the_learned_potentials": {"cell_angstrom": [10.5, 10.5, 31.0], "elements": "Si Si O O Si O O Si O Si Si Si O O O O Si Si O O O O Si O O O O O Si O Si O O O O O Si O Si O Si O O O O O O O O O Si O Si Si Si Si O Si O O O O O Si Si O O O O O O Si O O O O O O Hf O O O O O Hf O O Hf O Hf O O Hf O O O Hf Hf O Hf Hf O O Hf O O O O Hf Hf O Hf Hf Hf O O O O Hf O O O O O O O Hf O Hf Hf O O Hf O O O O Hf Hf Hf O Hf O O O O O O O O O Ho Ho Ho O O O Ho O Ho O Ho O Ho Ho Ho O Ho Ho O O O Ho O", "tags": "100111101110010111010010101001011010100111000111111010001110000100111010112212212112222221111121121222211212222121211112221111112122212121211122111111111111111111111111111111", "positions_angstrom": [[5.478, 2.801, 13.661], [10.06, 7.42, 6.567], [2.42, 7.739, 7.705], [3.722, 7.645, 9.882], [8.597, 10.012, 15.452], [0.569, 3.246, 9.819], [6.143, 6.253, 9.691], [6.4, 3.985, 7.113], [5.909, 10.253, 11.09], [1.191, 5.021, 12.795], [7.738, 2.929, 11.608], [7.18, 6.887, 6.261], [9.618, 8.591, 7.619], [4.127, 4.75, 16.174], [2.889, 2.609, 8.63], [1.058, 9.524, 10.578], [1.026, 2.468, 11.237], [7.305, 5.09, 9.75], [6.654, 5.325, 6.171], [3.654, 7.958, 14.3], [2.307, 5.9, 5.91], [6.117, 7.909, 5.53], [4.693, 6.309, 10.404], [0.992, 3.598, 7.104], [4.117, 4.788, 10.163], [8.722, 7.001, 5.701], [8.952, 8.144, 11.78], [6.251, 1.048, 8.677], [8.091, 9.01, 7.984], [4.856, 6.843, 11.934], [3.432, 8.661, 8.556], [2.13, 1.367, 10.689], [2.532, 5.899, 13.082], [0.709, 1.144, 8.551], [6.789, 3.923, 10.761], [4.889, 4.062, 7.683], [2.175, 8.161, 15.03], [2.571, 5.163, 8.384], [4.986, 8.916, 6.155], [0.393, 4.543, 14.09], [1.635, 0.224, 9.626], [8.247, 6.221, 13.165], [0.806, 8.001, 5.663], [0.138, 6.085, 7.328], [6.625, 2.439, 6.532], [4.769, 1.616, 12.802], [7.816, 1.484, 10.812], [9.679, 6.726, 16.429], [0.27, 6.114, 11.933], [8.568, 5.864, 10.426], [4.946, 0.047, 12.442], [2.778, 10.134, 8.548], [9.183, 6.5, 11.832], [1.266, 2.675, 8.438], [3.678, 4.028, 8.75], [6.469, 0.862, 7.052], [5.785, 9.733, 13.584], [4.386, 3.073, 16.422], [9.118, 3.566, 12.013], [7.447, 4.266, 8.313], [7.717, 10.283, 6.996], [4.834, 8.659, 7.761], [3.55, 8.438, 5.468], [6.94, 0.382, 10.0], [1.484, 5.181, 7.158], [7.299, 7.582, 7.746], [1.706, 3.7, 12.032], [7.84, 9.611, 9.481], [0.149, 1.529, 12.248], [5.354, 0.035, 6.128], [3.562, 9.864, 12.114], [2.321, 7.546, 6.091], [1.751, 0.501, 18.23], [7.533, 2.476, 19.624], [3.661, 4.334, 25.48], [6.106, 7.828, 25.528], [8.078, 0.812, 21.803], [6.426, 6.076, 23.716], [7.543, 0.828, 23.996], [2.154, 6.072, 20.104], [3.705, 6.073, 23.52], [2.698, 9.563, 20.056], [2.509, 7.784, 21.925], [8.96, 9.576, 23.519], [7.544, 4.327, 24.002], [8.914, 7.828, 25.477], [3.66, 0.829, 25.471], [2.295, 7.825, 23.998], [6.101, 0.824, 25.521], [1.254, 4.128, 20.123], [5.093, 0.961, 21.356], [0.03, 2.252, 20.345], [8.708, 9.507, 21.187], [10.404, 2.587, 15.952], [8.908, 0.83, 25.472], [7.883, 9.414, 19.365], [1.284, 7.992, 20.326], [10.208, 6.076, 25.105], [10.0, 4.611, 20.942], [2.295, 4.327, 24.002], [4.96, 9.574, 25.1], [6.425, 2.578, 23.714], [1.18, 9.577, 23.718], [7.983, 6.448, 15.385], [1.251, 4.602, 18.182], [6.105, 4.323, 25.532], [0.14, 9.823, 20.688], [8.954, 2.581, 23.52], [4.957, 6.074, 25.108], [2.291, 0.828, 24.0], [3.704, 2.584, 23.521], [8.618, 6.06, 21.263], [7.546, 7.826, 24.001], [3.911, 2.536, 21.51], [1.176, 6.075, 23.711], [9.846, 7.424, 20.238], [5.977, 6.802, 14.626], [7.789, 7.86, 21.896], [8.718, 2.676, 21.209], [8.912, 4.334, 25.478], [3.708, 9.574, 23.515], [1.174, 2.576, 23.71], [2.521, 0.844, 21.903], [5.007, 7.756, 21.218], [2.458, 4.293, 21.882], [2.649, 2.573, 19.917], [1.447, 0.85, 20.155], [2.06, 6.664, 15.74], [10.207, 9.575, 25.107], [3.848, 6.042, 21.309], [0.856, 7.824, 25.528], [0.851, 0.828, 25.529], [4.957, 2.576, 25.106], [7.464, 6.012, 19.654], [0.855, 4.324, 25.528], [7.639, 4.299, 21.848], [3.664, 7.827, 25.47], [4.226, 9.639, 21.377], [10.206, 2.577, 25.104], [4.159, 5.843, 14.401], [7.208, 7.552, 17.085], [3.303, 9.548, 17.973], [6.431, 9.575, 23.708], [8.954, 6.078, 23.519], [4.86, 4.261, 13.424], [2.964, 2.37, 16.258], [8.434, 4.551, 15.522], [5.45, 2.547, 15.26], [2.295, 9.421, 16.047], [1.572, 8.003, 18.363], [5.069, 9.728, 19.366], [0.179, 4.756, 16.238], [2.911, 6.157, 17.832], [1.257, 1.014, 16.226], [4.966, 4.219, 21.238], [4.635, 5.896, 19.296], [9.152, 0.447, 14.23], [6.793, 7.95, 12.716], [4.71, 0.036, 16.974], [6.349, 0.775, 18.285], [4.335, 7.875, 17.414], [10.267, 9.875, 12.47], [5.242, 2.882, 17.837], [5.674, 8.944, 15.731], [9.244, 2.84, 14.123], [9.35, 8.202, 17.925], [7.048, 2.682, 13.122], [6.189, 4.238, 19.426], [2.678, 8.012, 12.068], [9.83, 9.8, 16.508], [8.04, 8.613, 14.704], [7.316, 0.014, 16.357], [6.028, 7.696, 19.072], [1.19, 8.608, 13.748]]}, "structure_after_r2SCAN": {"cell_angstrom": [10.5, 10.5, 31.0], "elements": "Si Si O O Si O O Si O Si Si Si O O O O Si Si O O O O Si O O O O O Si O Si O O O O O Si O Si O Si O O O O O O O O O Si O Si Si Si Si O Si O O O O O Si Si O O O O O O Si O O O O O O Hf O O O O O Hf O O Hf O Hf O O Hf O O O Hf Hf O Hf Hf O O Hf O O O O Hf Hf O Hf Hf Hf O O O O Hf O O O O O O O Hf O Hf Hf O O Hf O O O O Hf Hf Hf O Hf O O O O O O O O O Ho Ho Ho O O O Ho O Ho O Ho O Ho Ho Ho O Ho Ho O O O Ho O", "tags": "100111101110010111010010101001011010100111000111111010001110000100111010112212212112222221111121121222211212222121211112221111112122212121211122111111111111111111111111111111", "positions_angstrom": [[5.459, 2.769, 13.485], [10.06, 7.42, 6.567], [2.42, 7.739, 7.705], [3.718, 7.616, 9.847], [8.544, 9.956, 15.248], [0.541, 3.236, 9.796], [6.122, 6.261, 9.648], [6.4, 3.985, 7.113], [5.94, 10.188, 11.021], [1.164, 5.011, 12.651], [7.735, 2.935, 11.512], [7.18, 6.887, 6.261], [9.618, 8.591, 7.619], [4.138, 4.704, 15.949], [2.889, 2.609, 8.63], [1.029, 9.498, 10.52], [0.998, 2.442, 11.202], [7.285, 5.103, 9.711], [6.654, 5.325, 6.171], [3.605, 7.943, 14.057], [2.307, 5.9, 5.91], [6.117, 7.909, 5.53], [4.682, 6.287, 10.377], [0.992, 3.598, 7.104], [4.118, 4.767, 10.159], [8.722, 7.001, 5.701], [8.928, 8.139, 11.661], [6.251, 1.048, 8.677], [8.091, 9.01, 7.984], [4.845, 6.819, 11.896], [3.432, 8.661, 8.556], [2.109, 1.348, 10.668], [2.51, 5.888, 12.876], [0.709, 1.144, 8.551], [6.763, 3.948, 10.723], [4.889, 4.062, 7.683], [2.136, 8.092, 14.806], [2.571, 5.163, 8.384], [4.986, 8.916, 6.155], [0.343, 4.525, 13.929], [1.625, 0.212, 9.606], [8.224, 6.194, 12.999], [0.806, 8.001, 5.663], [0.138, 6.085, 7.328], [6.625, 2.439, 6.532], [4.752, 1.585, 12.623], [7.83, 1.483, 10.744], [9.657, 6.646, 16.153], [0.253, 6.098, 11.78], [8.572, 5.878, 10.297], [4.914, 0.008, 12.313], [2.778, 10.134, 8.548], [9.177, 6.505, 11.695], [1.266, 2.675, 8.438], [3.678, 4.028, 8.75], [6.469, 0.862, 7.052], [5.729, 9.694, 13.461], [4.356, 3.03, 16.208], [9.123, 3.56, 11.889], [7.447, 4.266, 8.313], [7.717, 10.283, 6.996], [4.834, 8.659, 7.761], [3.55, 8.438, 5.468], [6.959, 0.368, 9.968], [1.484, 5.181, 7.158], [7.299, 7.582, 7.746], [1.716, 3.666, 11.959], [7.883, 9.616, 9.471], [0.129, 1.506, 12.222], [5.354, 0.035, 6.128], [3.545, 9.836, 11.918], [2.321, 7.546, 6.091], [1.725, 0.407, 17.894], [7.51, 2.351, 19.265], [3.642, 4.192, 25.1], [6.088, 7.686, 25.148], [8.055, 0.68, 21.436], [6.407, 5.934, 23.336], [7.524, 0.686, 23.616], [2.145, 5.945, 19.751], [3.687, 5.931, 23.14], [2.658, 9.443, 19.716], [2.476, 7.653, 21.558], [8.941, 9.434, 23.139], [7.525, 4.185, 23.622], [8.895, 7.686, 25.096], [3.641, 0.687, 25.091], [2.276, 7.683, 23.617], [6.083, 0.681, 25.141], [1.235, 3.996, 19.776], [5.077, 0.857, 20.93], [-0.003, 2.127, 19.972], [8.686, 9.377, 20.838], [10.371, 2.502, 15.76], [8.889, 0.688, 25.092], [7.821, 9.306, 19.05], [1.261, 7.862, 19.955], [10.189, 5.934, 24.725], [9.97, 4.476, 20.567], [2.276, 4.185, 23.622], [4.941, 9.432, 24.719], [6.406, 2.436, 23.333], [1.161, 9.434, 23.338], [7.953, 6.348, 15.152], [1.274, 4.493, 17.857], [6.086, 4.181, 25.151], [0.106, 9.691, 20.312], [8.935, 2.439, 23.139], [4.938, 5.932, 24.727], [2.273, 0.686, 23.62], [3.686, 2.442, 23.141], [8.598, 5.928, 20.885], [7.528, 7.684, 23.621], [3.879, 2.408, 21.131], [1.157, 5.933, 23.33], [9.819, 7.298, 19.863], [5.957, 6.779, 14.422], [7.766, 7.717, 21.522], [8.697, 2.542, 20.834], [8.893, 4.192, 25.097], [3.689, 9.432, 23.135], [1.156, 2.434, 23.33], [2.517, 0.705, 21.534], [4.971, 7.636, 20.877], [2.423, 4.157, 21.513], [2.609, 2.439, 19.558], [1.406, 0.727, 19.806], [2.071, 6.586, 15.481], [10.188, 9.433, 24.726], [3.826, 5.923, 20.954], [0.838, 7.682, 25.147], [0.832, 0.686, 25.149], [4.938, 2.434, 24.726], [7.444, 5.894, 19.284], [0.836, 4.182, 25.148], [7.602, 4.167, 21.45], [3.645, 7.685, 25.09], [4.196, 9.527, 21.016], [10.187, 2.435, 24.724], [4.149, 5.826, 14.172], [7.203, 7.479, 16.83], [3.274, 9.439, 17.666], [6.412, 9.433, 23.328], [8.935, 5.936, 23.139], [4.844, 4.224, 13.229], [2.927, 2.353, 15.992], [8.383, 4.448, 15.332], [5.427, 2.495, 15.072], [2.239, 9.367, 15.786], [1.59, 7.867, 18.021], [5.039, 9.579, 19.039], [0.101, 4.664, 16.04], [2.916, 6.043, 17.527], [1.296, 0.984, 15.922], [4.929, 4.096, 20.905], [4.636, 5.782, 18.968], [9.079, 0.41, 14.038], [6.777, 7.953, 12.582], [4.663, -0.034, 16.693], [6.294, 0.676, 18.048], [4.331, 7.772, 17.098], [10.222, 9.827, 12.362], [5.173, 2.795, 17.628], [5.672, 8.871, 15.534], [9.225, 2.754, 13.966], [9.273, 8.114, 17.641], [7.041, 2.654, 13.003], [6.182, 4.127, 19.15], [2.628, 7.996, 11.925], [9.788, 9.7, 16.264], [7.99, 8.571, 14.48], [7.27, -0.064, 16.159], [5.993, 7.569, 18.758], [1.123, 8.544, 13.549]]}, "notes_on_the_results": {"known_limit": "Where our DFT code holds a lanthanide's 4f shell in the core, it uses pslibrary's PAW files with an added f projector. That projector was set by agreement with VASP, so a repeat in VASP isn't wholly independent. "}, "run_times": ["melt and quench of 2 cells with the learned potential PET-MAD, 64 runs (174 atoms): 2,765 to 5,926 s each on 4 vCPUs (AMD EPYC, Intel Xeon).", "r²SCAN relaxation in our DFT code, 128 runs (174 atoms): 174 to 1,104 s each on 16 vCPUs (AMD EPYC, Intel Xeon).", "HSE06 single point in our DFT code, 4 runs (174 atoms): 585 to 1,023 s each on 16 vCPUs (AMD EPYC, Intel Xeon)."]}